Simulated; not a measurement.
{"formula": "Ag2Hg2Te3O12", "space_group": "P2_1/c", "property": "orbital make-up of the electronic states", "method": {"name": "r²SCAN, with Löwdin's projections of the states", "program": "our DFT code", "known_error": "In our tests on 61 crystals, our DFT code and VASP agreed within 0.05 eV on a centre and 1 point on a share nine times in ten, but another choice of orbitals often changes a share by 10 to 60% of itself, and typically moves a centre by 0.1 eV, or by 0.3 for an early metal's d and 0.7 for a metal's p."}, "notes": ["Our DFT code projects the states on free atoms' orbitals, made orthogonal by Löwdin's method, and our own script averages over energy, so counts and shares are approximate.", "A shell's centre is the mean energy of the middle 80% of its filled states, over all its element's atoms, and its marks are the means around their 10% and 90% points. Its count includes its share of the bonds, so a formally empty shell has one too.", "What a shell has below the lowest energy that is counted, as in the 2s bands of N, O and F, is left out, so its count can be short.", "Energies are from the valence-band top, and states are counted down to −12 eV, or −17 for Hg 5d and Te 5s. A shell may have gaps between its marks, so its centre is a mean and needn't be a level. Weight in a distant band can pull a mark far out, and the centre too.", "The shares of the highest filled and the lowest empty state are means over any states that are degenerate with them. Those within 0.3 eV can differ, since a flatter band nearby can outweigh that state.", "These states are calculated without spin–orbit coupling, which would split Hg 5d and Te 5p.", "The remaining notes are on the crystal's structure and ground state.", "r²SCAN puts Cu's and Ag's filled d levels too high, so such a compound's gap is typically 0.8 to 1.5 eV too narrow, and can close."], "caution": "Some of these results are doubtful; see the notes after them.", "structure": {"cell": {"a": 6.496, "b": 6.185, "c": 14.323, "beta": 113.15}, "sites": [["Ag", "4e", 0.1017, 0.1365, 0.2923], ["Hg", "4e", 0.2965, 0.5438, 0.1008], ["Te", "2a", 0, 0, 0], ["Te", "4e", 0.4081, 0.5951, 0.3933], ["O", "4e", -0.0025, 0.218, 0.4433], ["O", "4e", 0.1183, 0.6311, 0.4065], ["O", "4e", 0.2623, 0.0324, 0.7674], ["O", "4e", 0.2924, 0.061, 0.108], ["O", "4e", 0.3983, 0.614, 0.8513], ["O", "4e", 0.449, 0.1865, 0.9626]], "relaxed_in": "r²SCAN", "starting_structure": "a measured one from the Crystallography Open Database"}, "values": {"filled_shells": {"Ag 4d": {"electrons_per_atom": 9.9, "centre_eV": -1.19, "lower_mark_eV": -3.0, "upper_mark_eV": -0.3}, "Hg 5d": {"electrons_per_atom": 9.8, "centre_eV": -5.72, "lower_mark_eV": -7.0, "upper_mark_eV": -3.5}, "Te 5s": {"electrons_per_atom": 0.7, "centre_eV": -10.83, "lower_mark_eV": -11.7, "upper_mark_eV": -6.9}, "Te 5p": {"electrons_per_atom": 1.3, "centre_eV": -6.57, "lower_mark_eV": -8.9, "upper_mark_eV": -3.8}, "O 2p": {"electrons_per_atom": 5.0, "centre_eV": -3.59, "lower_mark_eV": -7.4, "upper_mark_eV": -1.3}}, "shares_within_0.3_eV_of_the_valence_band_top_percent": {"Ag 4d": 61, "O 2p": 34, "Te 5p": 1, "Hg 5d": 1, "the rest": 3}, "shares_within_0.3_eV_of_the_conduction_band_bottom_percent": {"O 2p": 33, "Te 5s": 18, "Hg 5d": 5, "Ag 4d": 4, "the rest": 40}, "shares_of_the_highest_filled_state_percent": {"Ag 4d": 59, "O 2p": 37, "Hg 5d": 1, "the rest": 2}, "shares_of_the_lowest_empty_state_percent": {"O 2p": 31, "Te 5s": 17, "Hg 5d": 6, "Ag 4d": 6, "the rest": 40}}, "ground_state": {"method": "r²SCAN", "program": "our DFT code", "energy_above_hull_meV_per_atom": 0, "magnetic_order": "none"}, "notes_on_the_results": {"notes": ["The rest of the states lies in shells that aren't named, such as most elements' outer s, or in no orbital, as between the atoms. At the conduction-band bottom it is so large that the named shells are a poor description. Most metals' empty p shells aren't projected on, so their neighbours' counts and shares take in part of that weight.", "The remaining notes are on the crystal's structure and ground state.", "The ground state's band edges weren't searched for again with spin–orbit coupling, so its gap with that may be too wide."]}, "run_times": {"this_property": ["Our DFT code, r²SCAN single point with density of states (38 atoms, 75 k-points, 405-point k-mesh for the density of states): 1.9 min on 16 vCPUs (AMD EPYC)."]}}